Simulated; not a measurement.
{"formula": "CaCu3Zn2", "space_group": "Cmcm", "property": "plasma frequency and Fermi velocity", "method": {"name": "r²SCAN", "program": "The DFT code and BoltzTraP2 26.3.1", "known_error": "In our tests on 28 metals, its plasma frequencies missed the measured ones by 13% in the median and were mostly too high, most of all in the magnets Fe and FeSn, at 1.7 and 2.6 times the measured."}, "notes": ["BoltzTraP2 interpolated the bands from 3287 irreducible k-points. The sums over the Fermi surface are at 300 K, without spin–orbit coupling. The plasma frequency is Drude's, unscreened. All electrons are taken to have one mean free path λ, which isn't calculated. Correlations that make electrons heavier are left out."], "caution": "The crystal's structure or ground state is in some doubt; see the notes after the results.", "values": {"plasma_frequency_eV": 4.99, "rms_fermi_velocity_1e5_m_per_s": 6.25, "resistivity_times_mean_free_path_1e-16_ohm_m2": 13.4, "lowest_plasma_frequency_eV": 3.73, "highest_plasma_frequency_eV": 5.55, "resistivity_times_mean_free_path_along_best_axis_1e-16_ohm_m2": 11.0, "resistivity_times_mean_free_path_along_worst_axis_1e-16_ohm_m2": 22.5}, "structure": {"cell": {"a": 9.597, "b": 8.265, "c": 4.97}, "sites": [["Ca", "4c", 0, 0.1902, 0.25], ["Cu", "4c", 0, 0.5664, 0.25], ["Cu", "8g", 0.1925, 0.7622, 0.25], ["Zn", "8e", 0.2775, 0, 0]], "relaxed_in": "r²SCAN", "starting_structure": "a calculated one from the Alexandria database"}, "ground_state": {"method": "r²SCAN", "program": "dft", "energy_above_hull_meV_per_atom": 43, "magnetic_order": "none"}, "notes_on_the_results": {"notes": ["The plasma frequency is 5.55 eV along c, 5.48 along b and 3.73 along a, with a root mean square of 4.99. On their own k-mesh, these sums have 0.40 states per eV and atom at the Fermi level.", "The resistivity times λ is 11.0 × 10⁻¹⁶ Ω m² along c, 11.3 along b and 22.5 along a, with a harmonic mean of 13.4.", "The remaining notes are on the crystal's structure and ground state.", "Another structure of this formula, one from Alexandria in space group P6/mmm, lies 43 meV per atom below the crystal."]}, "run_times": {"this_property": ["r²SCAN single point with band energies, 13 runs (12 atoms, 224 k-points): from 12 s (bands at 468 k-points) to 45 s (bands at 822 k-points) on 16 vCPUs, summing to 5.7 min.", "BoltzTraP2, band interpolation and Boltzmann transport, 4 runs (12 atoms, 6 bands): from 4 s (75 irreducible k-points) to 13 s (1,215 irreducible k-points) on 4 vCPUs (AMD EPYC), summing to 29 s.", "BoltzTraP2, band interpolation and Boltzmann transport (12 atoms, 6 bands, 3,287 irreducible k-points): 38 s on 32 vCPUs (Intel Xeon).", "Together these used 1.9 vCPU-hours."]}}